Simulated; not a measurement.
{"formula": "Ni2Pt6Ga", "space_group": "P4_2/mnm", "property": "orbital make-up of the electronic states", "method": {"name": "r²SCAN, with Löwdin's projections of the states", "program": "our DFT code", "known_error": "In our tests on 61 crystals, our DFT code and VASP agreed within 0.05 eV on a centre and 1 point on a share nine times in ten, but another choice of orbitals often changes a share by 10 to 60% of itself, and typically moves a centre by 0.1 eV, or by 0.3 for an early metal's d and 0.7 for a metal's p."}, "notes": ["Our DFT code projects the states on free atoms' orbitals, made orthogonal by Löwdin's method, and our own script averages over energy, so counts and shares are approximate.", "A shell's centre is the mean energy of the middle 80% of its filled states, over all its element's atoms, and its marks are the means around their 10% and 90% points. Its count includes its share of the bonds, so a formally empty shell has one too.", "Energies are from the Fermi level, and states are counted down to −12 eV, or −17 for Ga 4s and Ga 4p. A shell may have gaps between its marks, so its centre is a mean and needn't be a level. Weight in a distant band can pull a mark far out, and the centre too.", "Densities of states are of both spins, and are converged to about 5%, except beside narrow peaks and in dips. Those at the Fermi level are averaged over about 0.1 eV, so beside a steep edge they take in its tail.", "The rest of the states lies in shells that aren't named, such as most elements' outer s, or in no orbital, as between the atoms. Most metals' empty p shells aren't projected on, so their neighbours' counts and shares take in part of that weight.", "These states are calculated without spin–orbit coupling, which would split Pt 5d.", "The remaining notes are on the crystal's structure and ground state.", "r²SCAN can give a metal moments that are too large, or that the real one lacks, and can choose the wrong order."], "values": {"filled_shells": {"Ni 3d": {"electrons_per_atom": 8.7, "centre_eV": -1.94, "lower_mark_eV": -4.2, "upper_mark_eV": -0.5}, "Pt 5d": {"electrons_per_atom": 9.0, "centre_eV": -3.5, "lower_mark_eV": -6.0, "upper_mark_eV": -0.9}, "Ga 4s": {"electrons_per_atom": 1.1, "centre_eV": -8.09, "lower_mark_eV": -10.0, "upper_mark_eV": -2.9}, "Ga 4p": {"electrons_per_atom": 2.3, "centre_eV": -4.93, "lower_mark_eV": -7.6, "upper_mark_eV": -1.6}}, "states_at_the_fermi_level_per_eV_per_atom": 0.68, "mean_states_per_eV_per_atom_in_ranges_from_the_fermi_level": {"−1.5 to 0 eV": 1.37, "−0.3 to 0 eV": 0.76, "0 to 0.3 eV": 0.71, "0 to 1.5 eV": 0.48}, "shares_at_the_fermi_level_percent": {"Pt 5d": 55, "Ni 3d": 33, "Ga 4p": 2, "Ga 4s": 2, "the rest": 9}, "states_at_the_fermi_level_per_eV_per_atom_of_its_element": {"Ni 3d": 1.02, "Pt 5d": 0.56, "Ga 4s": 0.099, "Ga 4p": 0.11}}, "structure": {"cell": {"a": 8.062, "c": 3.917}, "sites": [["Ni", "4f", 0.3199, 0.3199, 0], ["Pt", "4g", 0.3529, 0.6471, 0], ["Pt", "8i", 0.0085, 0.675, 0], ["Ga", "2a", 0, 0, 0]], "relaxed_in": "r²SCAN", "starting_structure": "a calculated one from the Alexandria database"}, "ground_state": {"method": "r²SCAN", "program": "our DFT code", "energy_above_hull_meV_per_atom": 18, "magnetic_order": "ferromagnetic"}, "notes_on_the_results": {"notes": ["Within 1.5 eV of the Fermi level the density of states, per eV and atom and averaged over about 0.1 eV, is highest (2.06) at −1.20 eV. Within 1.5 eV of the Fermi level it is lowest (0.27) at +1.40 eV."]}, "run_times": {"this_property": ["Our DFT code, r²SCAN single point with density of states (18 atoms, 225 k-points, 1,088-point k-mesh for the density of states, spin-polarised): 2.1 min on 16 vCPUs (Intel Xeon)."]}}